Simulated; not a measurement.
{"material": "amorphous Dy₀.₉Al₀.₁O₁.₅ on GaN", "family": "amorphous insulators on GaN and silicon carbide", "design": {"channel": "GaN", "host": "Dy", "guest": "Al", "share": 0.1, "nitrogen": 0}, "what": "one periodic stack of amorphous Dy₀.₉Al₀.₁O₁.₅ and GaN(0001), with two interfaces", "formula": "Al4Dy38Ga120H18N120O72", "method": "Quenched from the melt with the learned potential PET-MAD, and partly relaxed in r²SCAN (our DFT code) with the channel's inner planes held. The barriers use this stack's line-up, HSE06 edges for the channel, and dielectric-dependent PBE0 edges for the vibrating glass. The channel is two mirrored halves, whose backs are capped with hydrogen and face each other across a gap.", "check_against_measurements": {"summary": "Barriers for holes were compared with 18 photoemission values from three groups, mostly of simple oxides on GaN. A change of insulator within one group's values was 0.63 eV off, against 1.03 eV for predicting no change, but among the metal oxides alone it was hardly better than predicting no change. Barriers for electrons failed the same check (1.6 eV off, no better than no change), and oxynitrides, the interface's own dipole and the other properties are unchecked.", "properties": {"barrier for holes": {"bar": "missed, with an error in a change of 0.63 eV, where 0.5 was allowed and predicting no change gives 1.03", "least_change_taken_as_resolved": "0.65 eV"}}, "failed": {"barrier for electrons": "an error in a change of 1.63 eV, against a bar of 0.50 and 1.60 for predicting no change"}}, "known_limit": "Against 12 measured cases on GaN and SiC, ten of this method's conduction edges were within about 0.8 eV, as often high as low. MgO's was about 3 eV too low, and that of an oxide of Al and Ti 1.5 eV too high. So a change in the barrier for electrons between insulators was no better than predicting none. Where our DFT code holds a lanthanide's 4f shell in the core, it uses pslibrary's PAW files with an added f projector. That projector was set by agreement with VASP, so a repeat in VASP isn't wholly independent.", "caveats": ["The learned potential treated Dy as Y. DFT has Dy with its 4f shell in the core, so the edges leave out any 4f levels.", "By our own rule, a cell is partly crystallised if its cations' strongest Bragg peak is over half a perfect crystal's. Glassy ones have 0.15 to 0.4 of it, and some lie between.", "The hybrid's gaps of these glasses can miss those of real films by about 2 eV either way. Silica's is 9.9 eV against a measured 8.9 (Afanas'ev and Stesmans, 2000), and MgO's barriers on GaN are 2.3 eV for holes and 0.1 for electrons, against a measured 1.2 and 2.8 (Supardan and colleagues, 2019)."], "quench_ps": 13.8, "partly_crystallised": false, "strongest_bragg_peak_of_the_cations": 0.24, "barriers_ev": {"electrons": 1.634, "holes": 0.806}, "r2scan_gap_at_one_k_point_ev": 2.398, "largest_force_left_ev_angstrom": 0.071, "structure_from_learned_potential": {"lattice_angstrom": [[9.567, 5.524, 0.0], [-9.567, 5.524, 0.0], [0.0, 0.0, 46.296]], "sites_fractional": [["Ga", 0.0055, 0.5033, 0.6051], ["Ga", 0.1701, 0.8368, 0.604], ["Ga", 0.0059, 0.01, 0.6048], ["Ga", 0.1718, 0.3383, 0.6085], ["Ga", 0.3371, 0.6686, 0.6057], ["Ga", 0.336, 0.1656, 0.6087], ["Ga", 0.5022, 0.5011, 0.6083], ["Ga", 0.6734, 0.8333, 0.6062], ["Ga", 0.5006, 0.9984, 0.6071], ["Ga", 0.665, 0.3323, 0.607], ["Ga", 0.8347, 0.6667, 0.5971], ["Ga", 0.829, 0.1572, 0.6054], ["N", 0.1691, 0.668, 0.5912], ["N", 0.3366, 0.0024, 0.5919], ["N", 0.1751, 0.1741, 0.5924], ["N", 0.3374, 0.5021, 0.5926], ["N", 0.5054, 0.8336, 0.5926], ["N", 0.5007, 0.3339, 0.5936], ["N", 0.6669, 0.6644, 0.5913], ["N", 0.8358, 0.9987, 0.5906], ["N", 0.6657, 0.1671, 0.5924], ["N", 0.8353, 0.4986, 0.592], ["N", 0.0016, 0.8367, 0.5918], ["N", 0.9996, 0.3316, 0.5938], ["Ga", 0.1675, 0.6667, 0.5494], ["Ga", 0.335, 0.0018, 0.5501], ["Ga", 0.1692, 0.169, 0.5504], ["Ga", 0.3336, 0.4998, 0.5506], ["Ga", 0.5006, 0.8337, 0.5503], ["Ga", 0.4994, 0.3331, 0.551], ["Ga", 0.6638, 0.6662, 0.549], ["Ga", 0.8334, 0.9997, 0.5493], ["Ga", 0.666, 0.1662, 0.5503], ["Ga", 0.8332, 0.4972, 0.5489], ["Ga", 0.0021, 0.836, 0.5487], ["Ga", 0.0005, 0.3323, 0.5507], ["N", 0.0, 0.5, 0.5361], ["N", 0.1667, 0.8333, 0.5361], ["N", 0.0, 0.0, 0.5361], ["N", 0.1667, 0.3333, 0.5361], ["N", 0.3333, 0.6667, 0.5361], ["N", 0.3333, 0.1667, 0.5361], ["N", 0.5, 0.5, 0.5361], ["N", 0.6667, 0.8333, 0.5361], ["N", 0.5, 0.0, 0.5361], ["N", 0.6667, 0.3333, 0.5361], ["N", 0.8333, 0.6667, 0.5361], ["N", 0.8333, 0.1667, 0.5361], ["Ga", 0.0, 0.5, 0.4938], ["Ga", 0.1667, 0.8333, 0.4938], ["Ga", 0.0, 0.0, 0.4938], ["Ga", 0.1667, 0.3333, 0.4938], ["Ga", 0.3333, 0.6667, 0.4938], ["Ga", 0.3333, 0.1667, 0.4938], ["Ga", 0.5, 0.5, 0.4938], ["Ga", 0.6667, 0.8333, 0.4938], ["Ga", 0.5, 0.0, 0.4938], ["Ga", 0.6667, 0.3333, 0.4938], ["Ga", 0.8333, 0.6667, 0.4938], ["Ga", 0.8333, 0.1667, 0.4938], ["N", 0.1667, 0.6667, 0.48], ["N", 0.3333, 1.0, 0.48], ["N", 0.1667, 0.1667, 0.48], ["N", 0.3333, 0.5, 0.48], ["N", 0.5, 0.8333, 0.48], ["N", 0.5, 0.3333, 0.48], ["N", 0.6667, 0.6667, 0.48], ["N", 0.8333, 1.0, 0.48], ["N", 0.6667, 0.1667, 0.48], ["N", 0.8333, 0.5, 0.48], ["N", 0.0, 0.8333, 0.48], ["N", 1.0, 0.3333, 0.48], ["Ga", 0.1667, 0.6667, 0.4378], ["Ga", 0.3333, 1.0, 0.4378], ["Ga", 0.1667, 0.1667, 0.4378], ["Ga", 0.3333, 0.5, 0.4378], ["Ga", 0.5, 0.8333, 0.4378], ["Ga", 0.5, 0.3333, 0.4378], ["Ga", 0.6667, 0.6667, 0.4378], ["Ga", 0.8333, 1.0, 0.4378], ["Ga", 0.6667, 0.1667, 0.4378], ["Ga", 0.8333, 0.5, 0.4378], ["Ga", 0.0, 0.8333, 0.4378], ["Ga", 1.0, 0.3333, 0.4378], ["N", 0.0, 0.5, 0.4239], ["N", 0.1667, 0.8333, 0.4239], ["N", 0.0, 0.0, 0.4239], ["N", 0.1667, 0.3333, 0.4239], ["N", 0.3333, 0.6667, 0.4239], ["N", 0.3333, 0.1667, 0.4239], ["N", 0.5, 0.5, 0.4239], ["N", 0.6667, 0.8333, 0.4239], ["N", 0.5, 0.0, 0.4239], ["N", 0.6667, 0.3333, 0.4239], ["N", 0.8333, 0.6667, 0.4239], ["N", 0.8333, 0.1667, 0.4239], ["Ga", 0.0, 0.5, 0.3817], ["Ga", 0.1667, 0.8333, 0.3817], ["Ga", 0.0, 0.0, 0.3817], ["Ga", 0.1667, 0.3333, 0.3817], ["Ga", 0.3333, 0.6667, 0.3817], ["Ga", 0.3333, 0.1667, 0.3817], ["Ga", 0.5, 0.5, 0.3817], ["Ga", 0.6667, 0.8333, 0.3817], ["Ga", 0.5, 0.0, 0.3817], ["Ga", 0.6667, 0.3333, 0.3817], ["Ga", 0.8333, 0.6667, 0.3817], ["Ga", 0.8333, 0.1667, 0.3817], ["N", 0.1667, 0.6667, 0.3678], ["N", 0.3333, 1.0, 0.3678], ["N", 0.1667, 0.1667, 0.3678], ["N", 0.3333, 0.5, 0.3678], ["N", 0.5, 0.8333, 0.3678], ["N", 0.5, 0.3333, 0.3678], ["N", 0.6667, 0.6667, 0.3678], ["N", 0.8333, 1.0, 0.3678], ["N", 0.6667, 0.1667, 0.3678], ["N", 0.8333, 0.5, 0.3678], ["N", 0.0, 0.8333, 0.3678], ["N", 1.0, 0.3333, 0.3678], ["H", 0.3333, 1.0, 0.3458], ["H", 0.1667, 0.1667, 0.3458], ["H", 0.3333, 0.5, 0.3458], ["H", 0.5, 0.8333, 0.3458], ["H", 0.6667, 0.6667, 0.3458], ["H", 0.6667, 0.1667, 0.3458], ["H", 0.8333, 0.5, 0.3458], ["H", 0.0, 0.8333, 0.3458], ["H", 1.0, 0.3333, 0.3458], ["Ga", 0.0048, 0.4997, 0.9968], ["Ga", 0.177, 0.8405, 0.9975], ["Ga", 0.0073, 0.0104, 0.0012], ["Ga", 0.1732, 0.3388, 0.9999], ["Ga", 0.335, 0.6693, 0.9974], ["Ga", 0.3365, 0.1676, 0.0024], ["Ga", 0.4998, 0.5012, 0.0003], ["Ga", 0.6714, 0.8346, 0.9991], ["Ga", 0.5017, 0.9981, 0.9993], ["Ga", 0.6668, 0.3339, 0.0012], ["Ga", 0.8365, 0.6652, 0.0086], ["Ga", 0.8354, 0.1682, 0.9995], ["N", 0.167, 0.6686, 0.0123], ["N", 0.3375, 0.0006, 0.0147], ["N", 0.1722, 0.1723, 0.0151], ["N", 0.3374, 0.5058, 0.014], ["N", 0.5036, 0.8315, 0.0132], ["N", 0.5036, 0.3379, 0.0152], ["N", 0.6691, 0.667, 0.014], ["N", 0.8358, 0.002, 0.014], ["N", 0.6684, 0.1675, 0.0136], ["N", 0.8385, 0.4989, 0.014], ["N", 0.0044, 0.8364, 0.0124], ["N", 0.0024, 0.335, 0.0132], ["Ga", 0.1669, 0.6667, 0.0547], ["Ga", 0.3342, 0.9997, 0.0562], ["Ga", 0.1679, 0.1684, 0.0567], ["Ga", 0.3334, 0.5012, 0.0558], ["Ga", 0.4996, 0.8325, 0.0553], ["Ga", 0.5004, 0.3341, 0.0566], ["Ga", 0.6645, 0.6667, 0.0569], ["Ga", 0.8332, 0.0005, 0.056], ["Ga", 0.6666, 0.1658, 0.0558], ["Ga", 0.8345, 0.4973, 0.0569], ["Ga", 0.0036, 0.8362, 0.0565], ["Ga", 0.0004, 0.3337, 0.0554], ["N", 0.0, 0.5, 0.0699], ["N", 0.1667, 0.8333, 0.0699], ["N", 0.0, 0.0, 0.0699], ["N", 0.1667, 0.3333, 0.0699], ["N", 0.3333, 0.6667, 0.0699], ["N", 0.3333, 0.1667, 0.0699], ["N", 0.5, 0.5, 0.0699], ["N", 0.6667, 0.8333, 0.0699], ["N", 0.5, 0.0, 0.0699], ["N", 0.6667, 0.3333, 0.0699], ["N", 0.8333, 0.6667, 0.0699], ["N", 0.8333, 0.1667, 0.0699], ["Ga", 0.0, 0.5, 0.1122], ["Ga", 0.1667, 0.8333, 0.1122], ["Ga", 0.0, 0.0, 0.1122], ["Ga", 0.1667, 0.3333, 0.1122], ["Ga", 0.3333, 0.6667, 0.1122], ["Ga", 0.3333, 0.1667, 0.1122], ["Ga", 0.5, 0.5, 0.1122], ["Ga", 0.6667, 0.8333, 0.1122], ["Ga", 0.5, 0.0, 0.1122], ["Ga", 0.6667, 0.3333, 0.1122], ["Ga", 0.8333, 0.6667, 0.1122], ["Ga", 0.8333, 0.1667, 0.1122], ["N", 0.1667, 0.6667, 0.126], ["N", 0.3333, 1.0, 0.126], ["N", 0.1667, 0.1667, 0.126], ["N", 0.3333, 0.5, 0.126], ["N", 0.5, 0.8333, 0.126], ["N", 0.5, 0.3333, 0.126], ["N", 0.6667, 0.6667, 0.126], ["N", 0.8333, 1.0, 0.126], ["N", 0.6667, 0.1667, 0.126], ["N", 0.8333, 0.5, 0.126], ["N", 0.0, 0.8333, 0.126], ["N", 1.0, 0.3333, 0.126], ["Ga", 0.1667, 0.6667, 0.1683], ["Ga", 0.3333, 1.0, 0.1683], ["Ga", 0.1667, 0.1667, 0.1683], ["Ga", 0.3333, 0.5, 0.1683], ["Ga", 0.5, 0.8333, 0.1683], ["Ga", 0.5, 0.3333, 0.1683], ["Ga", 0.6667, 0.6667, 0.1683], ["Ga", 0.8333, 1.0, 0.1683], ["Ga", 0.6667, 0.1667, 0.1683], ["Ga", 0.8333, 0.5, 0.1683], ["Ga", 0.0, 0.8333, 0.1683], ["Ga", 1.0, 0.3333, 0.1683], ["N", 0.0, 0.5, 0.1821], ["N", 0.1667, 0.8333, 0.1821], ["N", 0.0, 0.0, 0.1821], ["N", 0.1667, 0.3333, 0.1821], ["N", 0.3333, 0.6667, 0.1821], ["N", 0.3333, 0.1667, 0.1821], ["N", 0.5, 0.5, 0.1821], ["N", 0.6667, 0.8333, 0.1821], ["N", 0.5, 0.0, 0.1821], ["N", 0.6667, 0.3333, 0.1821], ["N", 0.8333, 0.6667, 0.1821], ["N", 0.8333, 0.1667, 0.1821], ["Ga", 0.0, 0.5, 0.2244], ["Ga", 0.1667, 0.8333, 0.2244], ["Ga", 0.0, 0.0, 0.2244], ["Ga", 0.1667, 0.3333, 0.2244], ["Ga", 0.3333, 0.6667, 0.2244], ["Ga", 0.3333, 0.1667, 0.2244], ["Ga", 0.5, 0.5, 0.2244], ["Ga", 0.6667, 0.8333, 0.2244], ["Ga", 0.5, 0.0, 0.2244], ["Ga", 0.6667, 0.3333, 0.2244], ["Ga", 0.8333, 0.6667, 0.2244], ["Ga", 0.8333, 0.1667, 0.2244], ["N", 0.1667, 0.6667, 0.2382], ["N", 0.3333, 1.0, 0.2382], ["N", 0.1667, 0.1667, 0.2382], ["N", 0.3333, 0.5, 0.2382], ["N", 0.5, 0.8333, 0.2382], ["N", 0.5, 0.3333, 0.2382], ["N", 0.6667, 0.6667, 0.2382], ["N", 0.8333, 1.0, 0.2382], ["N", 0.6667, 0.1667, 0.2382], ["N", 0.8333, 0.5, 0.2382], ["N", 0.0, 0.8333, 0.2382], ["N", 1.0, 0.3333, 0.2382], ["H", 0.3333, 1.0, 0.2603], ["H", 0.1667, 0.1667, 0.2603], ["H", 0.3333, 0.5, 0.2603], ["H", 0.5, 0.8333, 0.2603], ["H", 0.6667, 0.6667, 0.2603], ["H", 0.6667, 0.1667, 0.2603], ["H", 0.8333, 0.5, 0.2603], ["H", 0.0, 0.8333, 0.2603], ["H", 1.0, 0.3333, 0.2603], ["O", 0.0233, 0.0295, 0.6435], ["O", 0.8709, 0.2017, 0.9008], ["O", 0.7033, 0.8312, 0.6447], ["O", 0.3935, 0.3666, 0.695], ["O", 0.2961, 0.0725, 0.8209], ["Dy", 0.3646, 0.5361, 0.6762], ["O", 0.9486, 0.5333, 0.7453], ["Dy", 0.2503, 0.9655, 0.7764], ["O", 0.7278, 0.2471, 0.7816], ["O", 0.8013, 0.4412, 0.8925], ["O", 0.5115, 0.9793, 0.8384], ["O", 0.4606, 0.9947, 0.7765], ["O", 0.801, 0.6515, 0.6945], ["Dy", 0.5582, 0.5353, 0.8019], ["O", 0.3376, 0.1479, 0.6486], ["O", 0.7471, 0.6352, 0.8748], ["Dy", 0.1443, 0.8923, 0.8516], ["Dy", 0.3289, 0.9762, 0.6747], ["Dy", 0.6677, 0.9829, 0.9329], ["O", 0.0952, 0.2343, 0.7106], ["O", 0.2398, 0.1358, 0.7562], ["O", 0.0992, 0.9543, 0.6979], ["O", 0.7001, 0.8308, 0.9598], ["Dy", 0.8998, 0.838, 0.8003], ["O", 0.3223, 0.6762, 0.7764], ["Dy", 0.4168, 0.3339, 0.741], ["O", 0.6018, 0.1273, 0.9128], ["Dy", 0.1513, 0.6809, 0.9325], ["Dy", 0.7296, 0.4362, 0.7608], ["O", 0.3499, 0.4272, 0.7781], ["Dy", 0.5336, 0.1656, 0.8105], ["O", 0.3107, 0.6614, 0.6453], ["O", 0.8044, 0.2515, 0.7062], ["O", 0.0191, 0.0662, 0.7909], ["O", 0.0239, 0.0256, 0.9618], ["O", 0.6607, 0.3533, 0.9616], ["Dy", 0.0151, 0.7352, 0.7198], ["Dy", 0.0106, 0.0552, 0.7399], ["O", 0.4914, 0.9813, 0.707], ["O", 0.606, 0.5577, 0.7535], ["O", 0.7806, 0.5789, 0.8029], ["Dy", 0.1806, 0.1844, 0.6732], ["O", 0.1884, 0.3554, 0.6481], ["Al", 0.2714, 0.5098, 0.7626], ["Dy", 0.8868, 0.84, 0.9403], ["O", 0.8885, 0.963, 0.9056], ["O", 0.0873, 0.7992, 0.8065], ["O", 0.4672, 0.284, 0.9141], ["O", 0.1877, 0.791, 0.7493], ["Dy", 0.9311, 0.2348, 0.8001], ["O", 0.4235, 0.4013, 0.8381], ["O", 0.5209, 0.5207, 0.6475], ["Dy", 0.6136, 0.4402, 0.6805], ["Dy", 0.0069, 0.3517, 0.7288], ["Dy", 0.2466, 0.2321, 0.8054], ["O", 0.6105, 0.8953, 0.888], ["O", 0.2559, 0.6151, 0.8989], ["Dy", 0.8456, 0.4959, 0.8392], ["O", 0.5997, 0.3297, 0.7232], ["O", 0.952, 0.6988, 0.9247], ["O", 0.1646, 0.8218, 0.6434], ["Al", 0.5018, 0.3397, 0.9497], ["O", 0.3174, 0.659, 0.9581], ["O", 0.968, 0.9303, 0.849], ["O", 0.7988, 0.1286, 0.6445], ["O", 0.5058, 0.9842, 0.9602], ["O", 0.0113, 0.6751, 0.865], ["O", 0.676, 0.7721, 0.8169], ["O", 0.0966, 0.4101, 0.7722], ["O", 0.463, 0.541, 0.8908], ["Dy", 0.8489, 0.3173, 0.6636], ["O", 0.9074, 0.823, 0.7517], ["Dy", 0.0894, 0.6122, 0.7844], ["Dy", 0.8021, 0.3287, 0.9309], ["O", 0.8832, 0.1541, 0.7538], ["Dy", 0.0259, 0.1916, 0.9342], ["Dy", 0.7386, 0.8219, 0.8647], ["O", 0.1236, 0.289, 0.8335], ["Dy", 0.2845, 0.4728, 0.8605], ["O", 0.1964, 0.7313, 0.6931], ["Al", 0.8846, 0.6239, 0.8921], ["Dy", 0.997, 0.1444, 0.8677], ["Dy", 0.6348, 0.9438, 0.6738], ["Dy", 0.684, 0.1337, 0.8694], ["O", 0.8343, 0.1671, 0.9592], ["O", 0.4877, 0.9782, 0.6464], ["O", 0.976, 0.4486, 0.8169], ["Dy", 0.3375, 0.507, 0.93], ["O", 0.8237, 0.1054, 0.84], ["O", 0.6872, 0.352, 0.6469], ["O", 0.265, 0.5317, 0.725], ["O", 0.1678, 0.3048, 0.8975], ["O", 0.0144, 0.521, 0.6461], ["Dy", 0.5067, 0.8356, 0.8024], ["Al", 0.166, 0.6739, 0.6571], ["Dy", 0.6618, 0.0972, 0.7434], ["O", 0.3654, 0.1826, 0.9638], ["O", 0.9906, 0.4919, 0.9569], ["Dy", 0.6835, 0.7545, 0.7308], ["O", 0.5991, 0.8671, 0.7556], ["O", 0.2787, 0.9066, 0.892], ["Dy", 0.3716, 0.7761, 0.7296], ["O", 0.6457, 0.2964, 0.8476], ["O", 0.512, 0.3191, 0.7854], ["O", 0.2019, 0.8643, 0.9584], ["O", 0.517, 0.7327, 0.6987], ["O", 0.8117, 0.9425, 0.7026], ["Dy", 0.3959, 0.8064, 0.8734], ["Dy", 0.5534, 0.4141, 0.8774], ["Dy", 0.386, 0.0478, 0.9306], ["O", 0.3759, 0.6762, 0.8369], ["O", 0.1826, 0.3478, 0.9606], ["O", 0.497, 0.4891, 0.9602], ["Dy", 0.8853, 0.8575, 0.6702]]}, "structure_after_r2scan": {"lattice_angstrom": [[9.567, 5.524, 0.0], [-9.567, 5.524, 0.0], [0.0, 0.0, 46.296]], "sites_fractional": [["Ga", 0.0029, 0.5019, 0.6053], ["Ga", 0.168, 0.8356, 0.6042], ["Ga", 0.0031, 0.0082, 0.6052], ["Ga", 0.1691, 0.3369, 0.6088], ["Ga", 0.3343, 0.6673, 0.606], ["Ga", 0.3334, 0.1646, 0.6092], ["Ga", 0.4996, 0.5006, 0.6087], ["Ga", 0.6703, 0.8334, 0.6068], ["Ga", 0.4979, 0.9976, 0.6077], ["Ga", 0.6625, 0.3311, 0.6072], ["Ga", 0.8328, 0.6659, 0.5976], ["Ga", 0.8268, 0.1566, 0.6056], ["N", 0.1669, 0.6669, 0.5912], ["N", 0.3344, 0.0016, 0.5922], ["N", 0.1726, 0.1727, 0.5927], ["N", 0.335, 0.5012, 0.5928], ["N", 0.5025, 0.833, 0.5928], ["N", 0.4986, 0.3334, 0.5938], ["N", 0.6649, 0.6644, 0.5918], ["N", 0.8335, 0.9978, 0.5909], ["N", 0.6632, 0.1661, 0.5925], ["N", 0.8331, 0.4977, 0.5921], ["N", 0.9999, 0.8358, 0.5918], ["N", 0.9975, 0.3307, 0.5937], ["Ga", 0.1673, 0.6666, 0.5496], ["Ga", 0.3349, 0.0018, 0.5504], ["Ga", 0.169, 0.1689, 0.5508], ["Ga", 0.3332, 0.4997, 0.5508], ["Ga", 0.5002, 0.8337, 0.5507], ["Ga", 0.4989, 0.333, 0.5512], ["Ga", 0.6635, 0.6662, 0.5494], ["Ga", 0.8331, 0.9997, 0.5496], ["Ga", 0.6656, 0.1661, 0.5505], ["Ga", 0.833, 0.4972, 0.5492], ["Ga", 0.0019, 0.8359, 0.549], ["Ga", 0.0003, 0.3322, 0.5509], ["N", 0.0, 0.5, 0.5361], ["N", 0.1667, 0.8333, 0.5361], ["N", 0.0, 0.0, 0.5361], ["N", 0.1667, 0.3333, 0.5361], ["N", 0.3333, 0.6667, 0.5361], ["N", 0.3333, 0.1667, 0.5361], ["N", 0.5, 0.5, 0.5361], ["N", 0.6667, 0.8333, 0.5361], ["N", 0.5, 0.0, 0.5361], ["N", 0.6667, 0.3333, 0.5361], ["N", 0.8333, 0.6667, 0.5361], ["N", 0.8333, 0.1667, 0.5361], ["Ga", 0.0, 0.5, 0.4938], ["Ga", 0.1667, 0.8333, 0.4938], ["Ga", 0.0, 0.0, 0.4938], ["Ga", 0.1667, 0.3333, 0.4938], ["Ga", 0.3333, 0.6667, 0.4938], ["Ga", 0.3333, 0.1667, 0.4938], ["Ga", 0.5, 0.5, 0.4938], ["Ga", 0.6667, 0.8333, 0.4938], ["Ga", 0.5, 0.0, 0.4938], ["Ga", 0.6667, 0.3333, 0.4938], ["Ga", 0.8333, 0.6667, 0.4938], ["Ga", 0.8333, 0.1667, 0.4938], ["N", 0.1667, 0.6667, 0.48], ["N", 0.3333, 1.0, 0.48], ["N", 0.1667, 0.1667, 0.48], ["N", 0.3333, 0.5, 0.48], ["N", 0.5, 0.8333, 0.48], ["N", 0.5, 0.3333, 0.48], ["N", 0.6667, 0.6667, 0.48], ["N", 0.8333, 1.0, 0.48], ["N", 0.6667, 0.1667, 0.48], ["N", 0.8333, 0.5, 0.48], ["N", 0.0, 0.8333, 0.48], ["N", 1.0, 0.3333, 0.48], ["Ga", 0.1667, 0.6667, 0.4378], ["Ga", 0.3333, 1.0, 0.4378], ["Ga", 0.1667, 0.1667, 0.4378], ["Ga", 0.3333, 0.5, 0.4378], ["Ga", 0.5, 0.8333, 0.4378], ["Ga", 0.5, 0.3333, 0.4378], ["Ga", 0.6667, 0.6667, 0.4378], ["Ga", 0.8333, 1.0, 0.4378], ["Ga", 0.6667, 0.1667, 0.4378], ["Ga", 0.8333, 0.5, 0.4378], ["Ga", 0.0, 0.8333, 0.4378], ["Ga", 1.0, 0.3333, 0.4378], ["N", 0.0, 0.5, 0.4239], ["N", 0.1667, 0.8333, 0.4239], ["N", 0.0, 0.0, 0.4239], ["N", 0.1667, 0.3333, 0.4239], ["N", 0.3333, 0.6667, 0.4239], ["N", 0.3333, 0.1667, 0.4239], ["N", 0.5, 0.5, 0.4239], ["N", 0.6667, 0.8333, 0.4239], ["N", 0.5, 0.0, 0.4239], ["N", 0.6667, 0.3333, 0.4239], ["N", 0.8333, 0.6667, 0.4239], ["N", 0.8333, 0.1667, 0.4239], ["Ga", 0.0, 0.5, 0.3817], ["Ga", 0.1667, 0.8333, 0.3817], ["Ga", 0.0, 0.0, 0.3817], ["Ga", 0.1667, 0.3333, 0.3817], ["Ga", 0.3333, 0.6667, 0.3817], ["Ga", 0.3333, 0.1667, 0.3817], ["Ga", 0.5, 0.5, 0.3817], ["Ga", 0.6667, 0.8333, 0.3817], ["Ga", 0.5, 0.0, 0.3817], ["Ga", 0.6667, 0.3333, 0.3817], ["Ga", 0.8333, 0.6667, 0.3817], ["Ga", 0.8333, 0.1667, 0.3817], ["N", 0.1667, 0.6667, 0.3678], ["N", 0.3333, 1.0, 0.3678], ["N", 0.1667, 0.1667, 0.3678], ["N", 0.3333, 0.5, 0.3678], ["N", 0.5, 0.8333, 0.3678], ["N", 0.5, 0.3333, 0.3678], ["N", 0.6667, 0.6667, 0.3678], ["N", 0.8333, 1.0, 0.3678], ["N", 0.6667, 0.1667, 0.3678], ["N", 0.8333, 0.5, 0.3678], ["N", 0.0, 0.8333, 0.3678], ["N", 1.0, 0.3333, 0.3678], ["H", 0.3333, 1.0, 0.3458], ["H", 0.1667, 0.1667, 0.3458], ["H", 0.3333, 0.5, 0.3458], ["H", 0.5, 0.8333, 0.3458], ["H", 0.6667, 0.6667, 0.3458], ["H", 0.6667, 0.1667, 0.3458], ["H", 0.8333, 0.5, 0.3458], ["H", 0.0, 0.8333, 0.3458], ["H", 1.0, 0.3333, 0.3458], ["Ga", 0.0015, 0.4978, 0.9967], ["Ga", 0.1739, 0.8385, 0.9974], ["Ga", 0.0034, 0.0072, 0.0006], ["Ga", 0.1694, 0.3363, 0.9997], ["Ga", 0.3313, 0.6673, 0.9969], ["Ga", 0.3333, 0.1656, 0.0024], ["Ga", 0.4967, 0.4999, 1.0], ["Ga", 0.6675, 0.8336, 0.9991], ["Ga", 0.4984, 0.9965, 0.9989], ["Ga", 0.6634, 0.3328, 0.0008], ["Ga", 0.8343, 0.6642, 0.0083], ["Ga", 0.8324, 0.1672, 0.9993], ["N", 0.1641, 0.6669, 0.0122], ["N", 0.3349, 0.9992, 0.0146], ["N", 0.1683, 0.1696, 0.0147], ["N", 0.334, 0.5039, 0.0137], ["N", 0.4999, 0.83, 0.0131], ["N", 0.5007, 0.3368, 0.0151], ["N", 0.6664, 0.6657, 0.0138], ["N", 0.8331, 0.0009, 0.0139], ["N", 0.6655, 0.1666, 0.0133], ["N", 0.8353, 0.4973, 0.0138], ["N", 0.0024, 0.8354, 0.0127], ["N", 0.9997, 0.3336, 0.0132], ["Ga", 0.1665, 0.6664, 0.0546], ["Ga", 0.334, 0.9995, 0.0561], ["Ga", 0.1672, 0.1681, 0.0563], ["Ga", 0.3329, 0.501, 0.0555], ["Ga", 0.499, 0.8323, 0.0552], ["Ga", 0.5001, 0.334, 0.0565], ["Ga", 0.6641, 0.6666, 0.0567], ["Ga", 0.8329, 0.0005, 0.0557], ["Ga", 0.6661, 0.1657, 0.0555], ["Ga", 0.8342, 0.4971, 0.0566], ["Ga", 0.0034, 0.8361, 0.0563], ["Ga", 0.0, 0.3335, 0.0553], ["N", 0.0, 0.5, 0.0699], ["N", 0.1667, 0.8333, 0.0699], ["N", 0.0, 0.0, 0.0699], ["N", 0.1667, 0.3333, 0.0699], ["N", 0.3333, 0.6667, 0.0699], ["N", 0.3333, 0.1667, 0.0699], ["N", 0.5, 0.5, 0.0699], ["N", 0.6667, 0.8333, 0.0699], ["N", 0.5, 0.0, 0.0699], ["N", 0.6667, 0.3333, 0.0699], ["N", 0.8333, 0.6667, 0.0699], ["N", 0.8333, 0.1667, 0.0699], ["Ga", 0.0, 0.5, 0.1122], ["Ga", 0.1667, 0.8333, 0.1122], ["Ga", 0.0, 0.0, 0.1122], ["Ga", 0.1667, 0.3333, 0.1122], ["Ga", 0.3333, 0.6667, 0.1122], ["Ga", 0.3333, 0.1667, 0.1122], ["Ga", 0.5, 0.5, 0.1122], ["Ga", 0.6667, 0.8333, 0.1122], ["Ga", 0.5, 0.0, 0.1122], ["Ga", 0.6667, 0.3333, 0.1122], ["Ga", 0.8333, 0.6667, 0.1122], ["Ga", 0.8333, 0.1667, 0.1122], ["N", 0.1667, 0.6667, 0.126], ["N", 0.3333, 1.0, 0.126], ["N", 0.1667, 0.1667, 0.126], ["N", 0.3333, 0.5, 0.126], ["N", 0.5, 0.8333, 0.126], ["N", 0.5, 0.3333, 0.126], ["N", 0.6667, 0.6667, 0.126], ["N", 0.8333, 1.0, 0.126], ["N", 0.6667, 0.1667, 0.126], ["N", 0.8333, 0.5, 0.126], ["N", 0.0, 0.8333, 0.126], ["N", 1.0, 0.3333, 0.126], ["Ga", 0.1667, 0.6667, 0.1683], ["Ga", 0.3333, 1.0, 0.1683], ["Ga", 0.1667, 0.1667, 0.1683], ["Ga", 0.3333, 0.5, 0.1683], ["Ga", 0.5, 0.8333, 0.1683], ["Ga", 0.5, 0.3333, 0.1683], ["Ga", 0.6667, 0.6667, 0.1683], ["Ga", 0.8333, 1.0, 0.1683], ["Ga", 0.6667, 0.1667, 0.1683], ["Ga", 0.8333, 0.5, 0.1683], ["Ga", 0.0, 0.8333, 0.1683], ["Ga", 1.0, 0.3333, 0.1683], ["N", 0.0, 0.5, 0.1821], ["N", 0.1667, 0.8333, 0.1821], ["N", 0.0, 0.0, 0.1821], ["N", 0.1667, 0.3333, 0.1821], ["N", 0.3333, 0.6667, 0.1821], ["N", 0.3333, 0.1667, 0.1821], ["N", 0.5, 0.5, 0.1821], ["N", 0.6667, 0.8333, 0.1821], ["N", 0.5, 0.0, 0.1821], ["N", 0.6667, 0.3333, 0.1821], ["N", 0.8333, 0.6667, 0.1821], ["N", 0.8333, 0.1667, 0.1821], ["Ga", 0.0, 0.5, 0.2244], ["Ga", 0.1667, 0.8333, 0.2244], ["Ga", 0.0, 0.0, 0.2244], ["Ga", 0.1667, 0.3333, 0.2244], ["Ga", 0.3333, 0.6667, 0.2244], ["Ga", 0.3333, 0.1667, 0.2244], ["Ga", 0.5, 0.5, 0.2244], ["Ga", 0.6667, 0.8333, 0.2244], ["Ga", 0.5, 0.0, 0.2244], ["Ga", 0.6667, 0.3333, 0.2244], ["Ga", 0.8333, 0.6667, 0.2244], ["Ga", 0.8333, 0.1667, 0.2244], ["N", 0.1667, 0.6667, 0.2382], ["N", 0.3333, 1.0, 0.2382], ["N", 0.1667, 0.1667, 0.2382], ["N", 0.3333, 0.5, 0.2382], ["N", 0.5, 0.8333, 0.2382], ["N", 0.5, 0.3333, 0.2382], ["N", 0.6667, 0.6667, 0.2382], ["N", 0.8333, 1.0, 0.2382], ["N", 0.6667, 0.1667, 0.2382], ["N", 0.8333, 0.5, 0.2382], ["N", 0.0, 0.8333, 0.2382], ["N", 1.0, 0.3333, 0.2382], ["H", 0.3333, 1.0, 0.2603], ["H", 0.1667, 0.1667, 0.2603], ["H", 0.3333, 0.5, 0.2603], ["H", 0.5, 0.8333, 0.2603], ["H", 0.6667, 0.6667, 0.2603], ["H", 0.6667, 0.1667, 0.2603], ["H", 0.8333, 0.5, 0.2603], ["H", 0.0, 0.8333, 0.2603], ["H", 1.0, 0.3333, 0.2603], ["O", 0.0163, 0.0234, 0.6438], ["O", 0.8591, 0.1947, 0.9006], ["O", 0.695, 0.8319, 0.6455], ["O", 0.3831, 0.361, 0.6948], ["O", 0.2832, 0.0653, 0.8208], ["Dy", 0.3568, 0.5329, 0.677], ["O", 0.935, 0.5244, 0.7448], ["Dy", 0.2371, 0.9578, 0.7767], ["O", 0.7131, 0.2386, 0.7815], ["O", 0.7897, 0.4373, 0.8919], ["O", 0.4952, 0.9701, 0.8387], ["O", 0.4464, 0.9849, 0.7767], ["O", 0.7891, 0.6449, 0.6942], ["Dy", 0.5461, 0.5289, 0.802], ["O", 0.332, 0.1457, 0.649], ["O", 0.734, 0.634, 0.8767], ["Dy", 0.1332, 0.8871, 0.8516], ["Dy", 0.3207, 0.9718, 0.6752], ["Dy", 0.6622, 0.9823, 0.9323], ["O", 0.0852, 0.2281, 0.7111], ["O", 0.2292, 0.1301, 0.7564], ["O", 0.0884, 0.9483, 0.698], ["O", 0.6889, 0.8279, 0.9598], ["Dy", 0.8878, 0.8304, 0.8005], ["O", 0.3078, 0.6689, 0.7768], ["Dy", 0.4045, 0.3301, 0.7411], ["O", 0.5941, 0.1265, 0.9131], ["Dy", 0.1414, 0.6769, 0.9322], ["Dy", 0.7162, 0.4283, 0.7611], ["O", 0.338, 0.4218, 0.7784], ["Dy", 0.52, 0.1586, 0.8104], ["O", 0.3045, 0.6573, 0.6454], ["O", 0.788, 0.2337, 0.7059], ["O", 0.0074, 0.0587, 0.7909], ["O", 0.0109, 0.0158, 0.9611], ["O", 0.6538, 0.3505, 0.9611], ["Dy", 0.0034, 0.7289, 0.7197], ["Dy", 0.0003, 0.0482, 0.7405], ["O", 0.4794, 0.9752, 0.7076], ["O", 0.5943, 0.5515, 0.7537], ["O", 0.7674, 0.5704, 0.8032], ["Dy", 0.1728, 0.1801, 0.6737], ["O", 0.1813, 0.3508, 0.6483], ["Al", 0.2583, 0.5031, 0.7629], ["Dy", 0.8702, 0.8313, 0.9394], ["O", 0.8736, 0.9581, 0.9056], ["O", 0.0742, 0.7919, 0.8068], ["O", 0.4561, 0.2802, 0.9138], ["O", 0.1736, 0.7827, 0.7494], ["Dy", 0.9192, 0.2278, 0.8004], ["O", 0.4105, 0.394, 0.8383], ["O", 0.513, 0.5173, 0.6478], ["Dy", 0.6031, 0.4337, 0.6807], ["Dy", 0.9917, 0.3407, 0.7291], ["Dy", 0.235, 0.2258, 0.8052], ["O", 0.5976, 0.8904, 0.8882], ["O", 0.2409, 0.6047, 0.8988], ["Dy", 0.8337, 0.4875, 0.8393], ["O", 0.5872, 0.3245, 0.7234], ["O", 0.9401, 0.6911, 0.9249], ["O", 0.1605, 0.8187, 0.6434], ["Al", 0.4939, 0.3356, 0.9493], ["O", 0.3077, 0.6531, 0.9578], ["O", 0.9561, 0.9237, 0.8494], ["O", 0.7939, 0.1284, 0.6446], ["O", 0.4991, 0.9805, 0.9599], ["O", 0.9965, 0.6702, 0.8645], ["O", 0.6644, 0.7655, 0.817], ["O", 0.0835, 0.4028, 0.7721], ["O", 0.4504, 0.5355, 0.8904], ["Dy", 0.8422, 0.3146, 0.6642], ["O", 0.8968, 0.8153, 0.7518], ["Dy", 0.0751, 0.6045, 0.7838], ["Dy", 0.795, 0.3266, 0.9301], ["O", 0.8714, 0.1467, 0.754], ["Dy", 0.015, 0.1841, 0.9339], ["Dy", 0.7261, 0.8181, 0.8645], ["O", 0.1098, 0.2811, 0.8334], ["Dy", 0.2712, 0.4646, 0.8604], ["O", 0.1877, 0.7262, 0.6933], ["Al", 0.8729, 0.6197, 0.892], ["Dy", 0.9839, 0.1371, 0.8676], ["Dy", 0.6296, 0.9462, 0.6753], ["Dy", 0.6685, 0.1249, 0.8691], ["O", 0.8276, 0.1652, 0.9591], ["O", 0.4817, 0.9765, 0.6468], ["O", 0.9617, 0.4398, 0.8166], ["Dy", 0.3251, 0.4992, 0.9297], ["O", 0.8093, 0.0954, 0.8402], ["O", 0.6817, 0.349, 0.6471], ["O", 0.2567, 0.5261, 0.7252], ["O", 0.1563, 0.2971, 0.8973], ["O", 0.0085, 0.5181, 0.6462], ["Dy", 0.4925, 0.8275, 0.8028], ["Al", 0.1605, 0.6708, 0.6574], ["Dy", 0.6489, 0.0884, 0.744], ["O", 0.3593, 0.1786, 0.9638], ["O", 0.9832, 0.4883, 0.9569], ["Dy", 0.6718, 0.7492, 0.7311], ["O", 0.5865, 0.8598, 0.7558], ["O", 0.2662, 0.8965, 0.8927], ["Dy", 0.3598, 0.7697, 0.7302], ["O", 0.6334, 0.2886, 0.8475], ["O", 0.4991, 0.3132, 0.7855], ["O", 0.1964, 0.8606, 0.9584], ["O", 0.5088, 0.7309, 0.6989], ["O", 0.8039, 0.9382, 0.7034], ["Dy", 0.383, 0.7974, 0.8737], ["Dy", 0.5439, 0.4115, 0.8773], ["Dy", 0.3778, 0.0431, 0.9305], ["O", 0.3637, 0.669, 0.8371], ["O", 0.172, 0.3398, 0.9605], ["O", 0.4879, 0.4846, 0.9599], ["Dy", 0.8748, 0.8533, 0.671]]}, "definitions": "The barrier for holes is the channel's valence edge less the insulator's, and that for electrons is the insulator's conduction edge less the channel's. By our own rule, the glass's valence edge passes over one filled level for every 20 anions, which in oxides usually puts it 0.2 to 0.7 eV under the highest, and with nitrogen can put it further. Its conduction edge passes over up to as many empty levels that are spread over fewer than ten atoms.", "run_times": ["r²SCAN and HSE06 on the channel's crystal in our DFT code (4 atoms): 11 s on 16 vCPUs (Intel Xeon).", "melt, quench and vibrations of the glass with PET-MAD, 6 runs (100 atoms): 1,409 to 1,731 s each on 4 vCPUs (AMD EPYC).", "r²SCAN relaxation of the glass in our DFT code, 6 runs (100 atoms): 188 to 590 s each on 16 vCPUs (Intel Xeon).", "levels of the glass in our DFT code, once with HSE06 and twice with dielectric-dependent PBE0, 6 runs (100 atoms): 332 to 655 s each on 16 vCPUs (Intel Xeon).", "melt and quench of the insulator on the channel with PET-MAD, 10 runs (282 atoms): 509 to 1,681 s each on 16 vCPUs (AMD EPYC, Intel Xeon).", "r²SCAN relaxation of the stack in our DFT code, 10 runs (372 atoms): 455 to 1,634 s each on 16 vCPUs (Intel Xeon)."]}